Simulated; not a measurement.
{"series": "Capture at the (-4/-5) level of Re on a cation's site, in several hosts", "what_changes": "the host", "about": "These values are gathered from the members' own records, and the series may have further members that aren't given here. A pair of members is compared in the methods that have both. The methods disagree on it if two put it in opposite orders, each by more than any stated margin, and it's otherwise too close to tell if one is within that margin. Signs are counted likewise. A percentage is null where the mean size is within the margin. Agreement between methods doesn't show that they're right.", "quantities": [{"quantity": "the level above the valence band, in eV", "methods_and_checks": ["DFT, in supercells of 120 to 224 sites, with the screened hybrid HSE06, r²SCAN with 1/ε∞ of exact exchange (DD-r²SCAN), the middle-range hybrid HISS and plain r²SCAN. Each has its own band edges and its own curves, along the line between the two charges' minima. A small v is a vacancy. HSE06's levels passed their lab check, missing 55 measured ones, mostly in Si, Ge and GaN, by 0.13 eV on average (10% of the gap), while HISS's and r²SCAN's failed it. HSE06's differences within a host missed by 0.14 eV, nearly their own mean size, its only three in oxides were about 0.4 eV too shallow, and no gate oxide or silicon nitride was checked."], "members": [{"member": "Re_Zr in monoclinic ZrO₂", "note": "-4 is never the stable charge.", "HSE06": 4.82, "DD-r²SCAN": 5.31, "HISS": 5.66, "r²SCAN": 4.05}, {"member": "Re_Hf in monoclinic HfO₂", "note": "Its own record has further notes.", "HSE06": 5.11, "DD-r²SCAN": 5.66, "HISS": 5.94, "r²SCAN": 4.26}], "agreement": {"margin": 0.03, "all methods": {"on_each_member's_sign": {"agree": 2, "disagree": 0}, "on_each_pair's_order": {"agree": 1, "disagree": 0}}, "DD-r²SCAN against HSE06": {"on_each_member's_sign": {"agree": 2, "disagree": 0}, "on_each_pair's_order": {"agree": 1, "disagree": 0}, "mean_difference": 0.52, "mean_absolute_difference_as_percent_of_the_mean_size": 10.5, "mean_absolute_difference_in_changes_between_members_as_percent_of_their_mean_size": 20.7}, "HISS against HSE06": {"on_each_member's_sign": {"agree": 2, "disagree": 0}, "on_each_pair's_order": {"agree": 1, "disagree": 0}, "mean_difference": 0.835, "mean_absolute_difference_as_percent_of_the_mean_size": 16.8, "mean_absolute_difference_in_changes_between_members_as_percent_of_their_mean_size": 3.4}, "r²SCAN against HSE06": {"on_each_member's_sign": {"agree": 2, "disagree": 0}, "on_each_pair's_order": {"agree": 1, "disagree": 0}, "mean_difference": -0.81, "mean_absolute_difference_as_percent_of_the_mean_size": 16.3, "mean_absolute_difference_in_changes_between_members_as_percent_of_their_mean_size": 27.6}}}, {"quantity": "the mean of the two charges' relaxation energies, in eV", "methods_and_checks": ["DFT, in supercells of 120 to 224 sites, with the screened hybrid HSE06, r²SCAN with 1/ε∞ of exact exchange (DD-r²SCAN), the middle-range hybrid HISS and plain r²SCAN. Each has its own band edges and its own curves, along the line between the two charges' minima. A small v is a vacancy. These missed their lab check: 20 in HSE06, mostly in GaN, were too large by 0.17 eV on average (53% of their mean), as an offset and not a factor, though changes within a host were good to 28%."], "members": [{"member": "Re_Zr in monoclinic ZrO₂", "note": "-4 is never the stable charge.", "HSE06": 0.74, "DD-r²SCAN": 0.76, "HISS": 0.81, "r²SCAN": 0.64}, {"member": "Re_Hf in monoclinic HfO₂", "note": "Its own record has further notes.", "HSE06": 0.79, "DD-r²SCAN": 0.83, "HISS": 0.86, "r²SCAN": 0.72}], "agreement": {"margin": 0.03, "all methods": {"on_each_member's_sign": {"agree": 2, "disagree": 0}, "on_each_pair's_order": {"agree": 1, "disagree": 0}}, "DD-r²SCAN against HSE06": {"on_each_member's_sign": {"agree": 2, "disagree": 0}, "on_each_pair's_order": {"agree": 1, "disagree": 0}, "mean_difference": 0.03, "mean_absolute_difference_as_percent_of_the_mean_size": 3.9, "mean_absolute_difference_in_changes_between_members_as_percent_of_their_mean_size": 40.0}, "HISS against HSE06": {"on_each_member's_sign": {"agree": 2, "disagree": 0}, "on_each_pair's_order": {"agree": 1, "disagree": 0}, "mean_difference": 0.07, "mean_absolute_difference_as_percent_of_the_mean_size": 9.2, "mean_absolute_difference_in_changes_between_members_as_percent_of_their_mean_size": 0.0}, "r²SCAN against HSE06": {"on_each_member's_sign": {"agree": 2, "disagree": 0}, "on_each_pair's_order": {"agree": 1, "disagree": 0}, "mean_difference": -0.085, "mean_absolute_difference_as_percent_of_the_mean_size": 11.1, "mean_absolute_difference_in_changes_between_members_as_percent_of_their_mean_size": 60.0}}}, {"quantity": "the classical barrier to capturing an electron, in eV, where the level is in the gap and the curves give one under 2.5", "methods_and_checks": ["DFT, in supercells of 120 to 224 sites, with the screened hybrid HSE06, r²SCAN with 1/ε∞ of exact exchange (DD-r²SCAN), the middle-range hybrid HISS and plain r²SCAN. Each has its own band edges and its own curves, along the line between the two charges' minima. A small v is a vacancy. These missed their lab check: half of 16 in HSE06 were 0.12 to 2.3 eV where the measured activation energy is under 0.09, so a high one doesn't show that the real capture is slow."], "members": [{"member": "Re_Zr in monoclinic ZrO₂", "note": "-4 is never the stable charge.", "HSE06": 0.02, "DD-r²SCAN": 0.0, "HISS": 0.03}, {"member": "Re_Hf in monoclinic HfO₂", "note": "Its own record has further notes.", "HSE06": 0.01, "DD-r²SCAN": 0.0, "HISS": 0.01, "r²SCAN": 0.05}]}]}